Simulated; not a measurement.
{"formula": "C32H30Fe2N4O2", "space_group": "P-1", "property": "orbital make-up of the electronic states", "method": {"name": "r²SCAN+rVV10, with Löwdin's projections of the states", "program": "our DFT code", "known_error": "In our tests on 61 crystals, our DFT code and VASP agreed within 0.05 eV on a centre and 1 point on a share nine times in ten, but another choice of orbitals often changes a share by 10 to 60% of itself, and typically moves a centre by 0.1 eV, or by 0.3 for an early metal's d and 0.7 for a metal's p."}, "notes": ["Our DFT code projects the states on free atoms' orbitals, made orthogonal by Löwdin's method, and our own script averages over energy, so counts and shares are approximate.", "A shell's centre is the mean energy of the middle 80% of its filled states, over all its element's atoms, and its marks are the means around their 10% and 90% points. Its count includes its share of the bonds, so a formally empty shell has one too.", "Energies are from the valence-band top, and states are counted down to −12 eV. A shell may have gaps between its marks, so its centre is a mean and needn't be a level. Weight in a distant band can pull a mark far out, and the centre too.", "The shares of the highest filled and the lowest empty state are means over any states that are degenerate with them. Those within 0.3 eV can differ, since a flatter band nearby can outweigh that state.", "The rest of the states lies in shells that aren't named, such as most elements' outer s, or in no orbital, as between the atoms. Most metals' empty p shells aren't projected on, so their neighbours' counts and shares take in part of that weight.", "The remaining notes are on the crystal's structure and ground state.", "In a crystal of molecules, the gap in r²SCAN+rVV10 was typically 35 to 45% narrower than by G₀W₀ in our tests."], "caution": "Some of these results are doubtful; see the notes after them.", "values": {"filled_shells": {"N 2p": {"electrons_per_atom": 3.2, "centre_eV": -5.36, "lower_mark_eV": -10.8, "upper_mark_eV": -1.4}, "H 1s": {"electrons_per_atom": 0.7, "centre_eV": -6.7, "lower_mark_eV": -9.7, "upper_mark_eV": -4.4}, "Fe 3d": {"electrons_per_atom": 6.7, "centre_eV": -0.6, "lower_mark_eV": -3.6, "upper_mark_eV": 0.0}, "C 2p": {"electrons_per_atom": 2.8, "centre_eV": -5.5, "lower_mark_eV": -9.3, "upper_mark_eV": -1.9}, "O 2p": {"electrons_per_atom": 4.6, "centre_eV": -4.3, "lower_mark_eV": -7.7, "upper_mark_eV": -1.7}}, "shares_within_0.3_eV_of_the_valence_band_top_percent": {"Fe 3d": 80, "C 2p": 17, "N 2p": 1, "the rest": 1}, "shares_within_0.3_eV_of_the_conduction_band_bottom_percent": {"C 2p": 52, "O 2p": 15, "N 2p": 14, "Fe 3d": 11, "H 1s": 5, "the rest": 3}, "shares_of_the_highest_filled_state_percent": {"Fe 3d": 79, "C 2p": 16, "N 2p": 3, "the rest": 1}, "shares_of_the_lowest_empty_state_percent": {"C 2p": 52, "O 2p": 16, "N 2p": 14, "Fe 3d": 10, "H 1s": 5, "the rest": 3}}, "structure": {"cell": {"a": 6.981, "b": 9.975, "c": 10.367, "alpha": 63.28, "beta": 76.28, "gamma": 72.23}, "sites": [["N", "2i", -0.0022, 0.1283, 0.1284], ["N", "2i", 0.1845, 0.8638, 0.7873], ["H", "2i", 0.0488, 0.7226, 0.3205], ["H", "2i", 0.0555, 0.4626, 0.1148], ["H", "2i", 0.0819, 0.9156, 0.3983], ["H", "2i", 0.0585, 0.3764, 0.4011], ["H", "2i", 0.1105, 0.0977, 0.3561], ["H", "2i", 0.3303, 0.6064, 0.4721], ["H", "2i", 0.3436, 0.7312, 0.1009], ["H", "2i", 0.3332, 0.4693, 0.9343], ["H", "2i", 0.331, 0.249, 0.5334], ["H", "2i", 0.3415, 0.2351, 0.1188], ["H", "2i", 0.3864, 0.1115, 0.9879], ["H", "2i", 0.4036, 0.8514, 0.2764], ["H", "2i", 0.3937, 0.3028, 0.2361], ["H", "2i", 0.419, 0.105, 0.293], ["H", "2i", 0.569, 0.5099, 0.6795], ["Fe", "2i", 0.24, 0.3727, 0.7443], ["C", "2i", 0.0109, 0.0188, 0.4198], ["C", "2i", 0.0484, 0.8171, 1.0057], ["C", "2i", 0.0737, 0.5914, 0.6527], ["C", "2i", 0.0752, 0.5463, 0.8042], ["C", "2i", 0.0926, 0.2375, 0.7252], ["C", "2i", 0.1122, 0.1899, 0.8751], ["C", "2i", 0.1912, 0.9117, 0.637], ["C", "2i", 0.2784, 0.5807, 0.5856], ["C", "2i", 0.2618, 0.7747, 0.0086], ["C", "2i", 0.2805, 0.508, 0.8307], ["C", "2i", 0.2911, 0.2245, 0.6477], ["C", "2i", 0.3459, 0.8058, 0.8674], ["C", "2i", 0.3238, 0.1505, 0.8881], ["C", "2i", 0.4058, 0.5291, 0.6957], ["C", "2i", 0.4335, 0.1709, 0.7487], ["C", "2i", 0.4397, 0.2103, 0.198], ["O", "2i", 0.3511, 0.8963, 0.5618]], "relaxed_in": "r²SCAN+rVV10", "starting_structure": "a measured one from the Crystallography Open Database"}, "ground_state": {"method": "r²SCAN+rVV10", "program": "our DFT code", "energy_above_hull_meV_per_atom": 214, "magnetic_order": "none"}, "notes_on_the_results": {"notes": ["What a shell has below the lowest energy that is counted, as in the 2s bands of N, O and F, is left out, so its count can be short. That limit may run through a band here, so the marks and centres of N 2p may depend on it.", "The remaining notes are on the crystal's structure and ground state.", "The crystal's relaxation moved far from the starting structure.", "Its volume ends 8% smaller than in the measured structure from which it began. The calculation leaves out thermal and zero-point expansion."]}, "run_times": {"this_property": ["Our DFT code, r²SCAN+rVV10 single point with density of states (70 atoms, 36 k-points, 378-point k-mesh for the density of states): 2.8 min on 16 vCPUs (AMD EPYC)."]}}